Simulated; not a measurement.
{"formula": "FeTi5N6", "space_group": "C2/m", "property": "electric field gradients and quadrupole couplings", "method": {"name": "r²SCAN", "program": "dft", "known_error": "In our tests on 74 crystals, none a known magnet or with a U, 83 quadrupole couplings lay typically 10% from the measured ones, but small ones can be far off, and in four salts with nearly degenerate d orbitals Fe's Mössbauer splittings were mostly 1.6 to 3 times too large."}, "notes": ["The gradients are for atoms at rest. Vzz is the tensor's principal value of largest size. A coupling is the size of eQVzz/h, for the isotope's tabulated quadrupole moment Q (Stone, IAEA, INDC(NDS)-0833, 2021). A site's number counts its element's sites in the structure's order.", "The gradients are those of the magnetic state, whose order, uneven filling of the orbitals or slight distortion can give a site a gradient or an asymmetry that the structure's symmetry forbids. Where it makes a site's atoms differ, the largest is given. An NQR line leaves out the hyperfine field of that order, which would split it.", "The remaining notes are on the crystal's structure and ground state.", "r²SCAN can give a metal moments that are too large, or that the real one lacks, and can choose the wrong order."], "caution": "Some of these results are doubtful; see the notes after them.", "values": {"sites": {"Fe": {"Vzz_1e21_V_per_m2": -2.04, "asymmetry": 0.12}, "Ti1": {"Vzz_1e21_V_per_m2": -1.78, "asymmetry": 0.1, "isotope": "49Ti", "quadrupole_coupling_size_MHz": 10.6, "highest_NQR_line_MHz": 2.27}, "Ti2": {"Vzz_1e21_V_per_m2": 0.39, "asymmetry": 0.12, "isotope": "49Ti", "quadrupole_coupling_size_MHz": 2.3, "highest_NQR_line_MHz": 0.493}, "Ti3": {"Vzz_1e21_V_per_m2": 1.2, "asymmetry": 0.15, "isotope": "49Ti", "quadrupole_coupling_size_MHz": 7.15, "highest_NQR_line_MHz": 1.53}, "N1": {"Vzz_1e21_V_per_m2": 0.89, "asymmetry": 0.09, "Vzz_axis": "along its bonds to Fe and Ti", "isotope": "14N", "quadrupole_coupling_size_MHz": 0.438, "highest_NQR_line_MHz": 0.338}, "N2": {"Vzz_1e21_V_per_m2": 0.63, "asymmetry": 0.18, "Vzz_axis": "along its bonds to Fe and Ti", "isotope": "14N", "quadrupole_coupling_size_MHz": 0.309, "highest_NQR_line_MHz": 0.245}}}, "structure": {"cell": {"a": 5.184, "b": 8.972, "c": 5.185, "beta": 109.52}, "sites": [["Fe", "2a", 0, 0, 0], ["Ti", "2d", 0, 0.5, 0.5], ["Ti", "4g", 0, 0.3348, 0], ["Ti", "4h", 0, 0.1621, 0.5], ["N", "4i", 0.2547, 0, 0.7479], ["N", "8j", 0.2457, 0.3305, 0.7453]], "relaxed_in": "r²SCAN", "starting_structure": "a calculated one from the Alexandria database"}, "ground_state": {"method": "r²SCAN", "program": "dft", "energy_above_hull_meV_per_atom": 34, "magnetic_order": "ferromagnetic", "kind_of_order_is_decided_in_this_method": false}, "notes_on_the_results": {"notes": ["By Löwdin's projections, N1's p orbital along the axis of Vzz holds 1.44 electrons, and the two across it 1.45 each on average; N2's p orbital along the axis of Vzz holds 1.45 electrons, and the two across it 1.45 each on average. These counts move charge from anions to cations, so they compare only between sites with like neighbours, and to about 0.03 electron. In our tests an imbalance of under 0.2 electron followed the gradient poorly.", "At Fe, Ti1, Ti2 and Ti3, a coarser mesh of k-points may change the gradient by up to a quarter, or by 0.04 × 10²¹ V/m² where it is small.", "The remaining notes are on the crystal's structure and ground state.", "The magnetic order is undecided, since the lowest states are too close to rank with confidence."]}, "run_times": {"this_property": ["r²SCAN single point with electric field gradients, 2 runs (12 atoms, spin-polarised): 44 s (768 k-points) and 75 s (12×12×12 k-mesh) on 16 vCPUs (AMD EPYC).", "r²SCAN single point (12 atoms, 768 k-points, spin-polarised): 52 s on 16 vCPUs (AMD EPYC).", "Together these used 46 vCPU-minutes."]}}